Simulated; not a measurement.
{"formula": "Y3HfSb5", "space_group": "P6_3/mcm", "property": "optical response and colour of a metal", "method": {"name": "r²SCAN+rVV10", "program": "dft", "known_error": "In our tests on 21 metals, its reflectance near 633 nm missed the measured one by 4 percentage points in the median, but by 19 to 28 in copper, TiN and AuAl₂, and in an earlier test by 38 in VN."}, "notes": ["The spectrum is that of independent particles, without local fields or spin–orbit coupling. The free electrons' damping isn't calculated, but taken as 0.1 eV. The transitions between bands are smeared by 0.1 eV, and their lifetimes, which would smooth peaks and dips, are left out.", "A reflectance is a flat surface's at normal incidence, and the colour is that of its mirror reflection in daylight. They and ε are means over polarisations. The film is free-standing and has that mean ε, and the sunlight is AM1.5G. The sphere is far smaller than the wavelength, and a value for a range is a mean over photon energy.", "The lowest plasmon is taken as the first energy at which ε₁ rises through zero with an ε₂ under 2, or under 5 if that zero is sharp. The strongest peak of energy loss can lie far higher. Over 8 eV ε₁ often grazes zero, so the plasmon can be many eV wide, and another zero could have counted. Its energy hasn't been tested against measurement."], "values": {"unscreened_plasma_energy_of_free_electrons_eV": 3.2, "least_unscreened_plasma_energy_over_polarisations_eV": 1.84, "polarisation_of_plasmon_and_onset": "along c", "lowest_plasmon_eV": 15.63, "interband_onset_eV": null, "reflectance_percent": {"450 nm": 50, "550 nm": 54, "633 nm": 54, "650 nm": 54}, "permittivity_at_633_nm": {"ε1": 7.1, "ε2": 25}, "interband_ε2": {"0.5 eV": 24, "0.75 eV": 17, "1 eV": 19, "1.25 eV": 20, "1.5 eV": 22, "2 eV": 25, "3 eV": 17, "5 eV": 9.5}, "colour_CIELAB": {"L*": 78, "a*": -1, "b*": 2, "C*": 3}, "sunlight_absorbed_by_an_opaque_piece_percent": 47, "daylight_through_a_10_nm_film_percent": 19, "width_of_hyperbolic_range_eV": 0.0, "absorption_of_a_small_sphere_in_water_um2_per_um3": {"400 to 700 nm": 12, "700 to 1350 nm": 3.9}, "mean_interband_ε2_from_800_to_2500_nm": 20}, "structure": {"cell": {"a": 9.292, "c": 6.188}, "sites": [["Y", "6g", 0.3819, 0, 0.25], ["Hf", "2b", 0, 0, 0], ["Sb", "4d", "1/3", "2/3", 0], ["Sb", "6g", 0.7337, 0, 0.25]], "relaxed_in": "r²SCAN+rVV10", "starting_structure": "a guess, made by putting other elements into another crystal's structure, and relaxing or resizing it with learned potentials"}, "ground_state": {"method": "r²SCAN+rVV10", "program": "dft", "energy_above_hull_meV_per_atom": 86, "magnetic_order": "none"}, "notes_on_the_results": {"notes": ["The free electrons' plasma energy is 3.20 eV (1.8 across c and 4.9 along c). The plasmon is given for light polarised along c, where the crystal conducts best. That polarisation's ε₁ first rises through zero at 1.13 eV, but with an ε₂ of 23 that is too damped to count as a plasmon. The lowest zero that is sharp, or has little loss, is the plasmon at 15.63 eV.", "Up to 8 eV, the mean ε₂ of the transitions between bands has a local peak of 25 at 1.9 eV. For light polarised along c, the ε₂ of the transitions between bands is already over 1 at 0.3 eV, the lowest energy that is looked at, so no onset is given. A clear window, in which it stays under 1 just above the plasmon, is looked for only where the plasmon lies under 5 eV.", "The absorption of a small sphere of it in water has no strong, clear peak between 0.5 and 5 eV, but rises to 55 μm² per μm³ by 5 eV. The sphere's plasmon needs ε₁ near −3.5 and a small ε₂.", "From 0.31 eV to 1.12 eV, ε₁ is negative for one polarisation and positive for another, and that is the widest of several such stretches. But to count as hyperbolic it has to be larger in size than ε₂ in both, and no such range is 0.05 eV wide. Within that stretch it comes nearest at 0.70 eV, where ε is 7.5 + 16i across c and −13 + 31i along c."]}, "run_times": {"this_property": ["r²SCAN+rVV10 single point with independent-particle optics (18 atoms, 175 k-points, 303 bands, k·p interpolation between the k-points): 1.9 min on 16 vCPUs (Intel Xeon)."]}}